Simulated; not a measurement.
{"series": "Core levels of the products of the adsorption of the compounds MCl4 on bare NiSi(010), in the setting Pnma, whose b is the shortest axis", "what_changes": "the central atom M", "about": "These values are gathered from the members' own records, and the series may have further members that aren't given here. A pair of members is compared in the methods that have both. The methods disagree on it if two put it in opposite orders, each by more than any stated margin, and it's otherwise too close to tell if one is within that margin. Signs are counted likewise. A percentage is null where the mean size is within the margin. Agreement between methods doesn't show that they're right.", "quantities": [{"quantity": "shift of the named atom's line from the free molecule's, in eV", "methods_and_checks": ["Plane-wave PAW DFT in VASP 6.6.1, as the difference of total energies with and without a core hole, corrected on a surface for the hole's periodic images. Each functional takes the same structure, which r²SCAN+rVV10 in our DFT code relaxed, mostly from a learned potential's proposal. Each element's binding energies are tied to one measured line, so the functionals' agreement on their size shows little, and it's their changes between members that test them. The runs have a frozen core, and on our test molecules r²SCAN's 2p shifts of Al, Si, P and S were on average 6 to 7% larger than all-electron PySCF's, by up to 0.6 eV, and some metals' were off by as large a share or more. A small shift whose initial- and final-state parts nearly cancel can be off by a larger one. A member with unlike atoms of an element gives the sort that its note names. Unless the quantity names an element, that atom can be of another element from one member to the next, as the one that binds comes first. Outside metals each face has its own zero, its vacuum level, so a change of binding energy between faces includes that of their potentials, and spectra wouldn't show it as it stands. Members can differ in their site and coverage, and their own records have the known errors."], "members": [{"member": "SiCl4", "note": "2p3/2 of Si in Cl3Si, bonded to 3 Cl, and to Si of the surface; counted from free SiCl4's Si bonded to 4 Cl; its sort is unchecked against measurements", "r²SCAN": -3.5, "RPBE": -3.53, "PBEsol": -3.4}, {"member": "TiCl4", "note": "2p3/2 of Ti in Cl3Ti, bonded to 3 Cl, and to 3 Si and 4 Ni of the surface; counted from free TiCl4's Ti bonded to 4 Cl; its own record has a doubt; its sort is unchecked against measurements. The runs have no spin, and for such a Ti cases with and without spin compare poorly.", "RPBE": -5.56, "PBEsol": -5.32}, {"member": "GeCl4", "note": "3d5/2 of Ge in Cl2Ge, bonded to 2 Cl, and to Ni of the surface; counted from free GeCl4's Ge bonded to 4 Cl; its sort is unchecked against measurements", "r²SCAN": -4.27, "RPBE": -4.22, "PBEsol": -4.11}, {"member": "SnCl4", "note": "3d5/2 of Sn in Cl2Sn, bonded to 2 Cl, and to Si of the surface; counted from free SnCl4's Sn bonded to 4 Cl; its sort is unchecked against measurements", "r²SCAN": -4.58, "RPBE": -4.52, "PBEsol": -4.4}]}, {"quantity": "Cl 2p3/2 binding energy from the Fermi level, in eV", "methods_and_checks": ["Plane-wave PAW DFT in VASP 6.6.1, as the difference of total energies with and without a core hole, corrected on a surface for the hole's periodic images. Each functional takes the same structure, which r²SCAN+rVV10 in our DFT code relaxed, mostly from a learned potential's proposal. Each element's binding energies are tied to one measured line, so the functionals' agreement on their size shows little, and it's their changes between members that test them. The runs have a frozen core, and on our test molecules r²SCAN's 2p shifts of Al, Si, P and S were on average 6 to 7% larger than all-electron PySCF's, by up to 0.6 eV, and some metals' were off by as large a share or more. A small shift whose initial- and final-state parts nearly cancel can be off by a larger one. A member with unlike atoms of an element gives the sort that its note names. Unless the quantity names an element, that atom can be of another element from one member to the next, as the one that binds comes first. Outside metals each face has its own zero, its vacuum level, so a change of binding energy between faces includes that of their potentials, and spectra wouldn't show it as it stands. Members can differ in their site and coverage, and their own records have the known errors."], "members": [{"member": "SiCl4", "note": "2p3/2 of Cl, bonded to Si of the surface; its sort is unchecked against measurements", "r²SCAN": 198.6, "RPBE": 198.6, "PBEsol": 198.61}, {"member": "TiCl4", "note": "2p3/2 of Cl, bonded to Si of the surface; its sort is unchecked against measurements", "r²SCAN": 198.4, "RPBE": 198.41, "PBEsol": 198.44}, {"member": "GeCl4", "note": "2p3/2 of Cl, bonded to Si of the surface; the mean of 1 at 198.64 and 1 at 199.06 in r²SCAN; its sort is unchecked against measurements", "r²SCAN": 198.85, "RPBE": 198.84, "PBEsol": 198.86}, {"member": "SnCl4", "note": "2p3/2 of Cl, bonded to Si of the surface; its sort is unchecked against measurements", "r²SCAN": 198.73, "RPBE": 198.74, "PBEsol": 198.76}], "agreement": {"margin": 0.1, "all methods": {"on_each_member's_sign": {"agree": 4, "disagree": 0}, "on_each_pair's_order": {"agree": 5, "disagree": 0, "too_close_to_tell": 1}}, "RPBE against r²SCAN": {"on_each_member's_sign": {"agree": 4, "disagree": 0}, "on_each_pair's_order": {"agree": 5, "disagree": 0, "too_close_to_tell": 1}, "mean_difference": 0.0025, "mean_absolute_difference_as_percent_of_the_mean_size": 0.0, "mean_absolute_difference_in_changes_between_members_as_percent_of_their_mean_size": 4.7}, "PBEsol against r²SCAN": {"on_each_member's_sign": {"agree": 4, "disagree": 0}, "on_each_pair's_order": {"agree": 5, "disagree": 0, "too_close_to_tell": 1}, "mean_difference": 0.0225, "mean_absolute_difference_as_percent_of_the_mean_size": 0.0, "mean_absolute_difference_in_changes_between_members_as_percent_of_their_mean_size": 7.4}}}, {"quantity": "shift from the substrate's own line, of a surface atom that the species has changed, in eV", "methods_and_checks": ["Plane-wave PAW DFT in VASP 6.6.1, as the difference of total energies with and without a core hole, corrected on a surface for the hole's periodic images. Each functional takes the same structure, which r²SCAN+rVV10 in our DFT code relaxed, mostly from a learned potential's proposal. Each element's binding energies are tied to one measured line, so the functionals' agreement on their size shows little, and it's their changes between members that test them. The runs have a frozen core, and on our test molecules r²SCAN's 2p shifts of Al, Si, P and S were on average 6 to 7% larger than all-electron PySCF's, by up to 0.6 eV, and some metals' were off by as large a share or more. A small shift whose initial- and final-state parts nearly cancel can be off by a larger one. A member with unlike atoms of an element gives the sort that its note names. Unless the quantity names an element, that atom can be of another element from one member to the next, as the one that binds comes first. Outside metals each face has its own zero, its vacuum level, so a change of binding energy between faces includes that of their potentials, and spectra wouldn't show it as it stands. Members can differ in their site and coverage, and their own records have the known errors."], "members": [{"member": "SiCl4", "note": "2p3/2 of surface Ni bonded to 4 Si, and to Cl of the species; its sort is unchecked against measurements", "r²SCAN": -0.89, "RPBE": -0.87, "PBEsol": -0.86}, {"member": "TiCl4", "note": "2p3/2 of surface Ni bonded to 5 Si, and to Cl and Ti of the species; its sort is unchecked against measurements", "r²SCAN": -0.97, "RPBE": -0.92, "PBEsol": -0.9}, {"member": "GeCl4", "note": "2p3/2 of surface Ni bonded to 4 Si, and to Ge of the species; its sort is unchecked against measurements", "r²SCAN": -0.34, "RPBE": -0.34, "PBEsol": -0.34}, {"member": "SnCl4", "note": "2p3/2 of surface Ni bonded to 4 Si, and to Cl of the species; its sort is unchecked against measurements", "r²SCAN": -0.91, "RPBE": -0.89, "PBEsol": -0.88}], "agreement": {"margin": 0.1, "all methods": {"on_each_member's_sign": {"agree": 4, "disagree": 0}, "on_each_pair's_order": {"agree": 3, "disagree": 0, "too_close_to_tell": 3}}, "RPBE against r²SCAN": {"on_each_member's_sign": {"agree": 4, "disagree": 0}, "on_each_pair's_order": {"agree": 3, "disagree": 0, "too_close_to_tell": 3}, "mean_difference": 0.0225, "mean_absolute_difference_as_percent_of_the_mean_size": 2.9, "mean_absolute_difference_in_changes_between_members_as_percent_of_their_mean_size": 7.9}, "PBEsol against r²SCAN": {"on_each_member's_sign": {"agree": 4, "disagree": 0}, "on_each_pair's_order": {"agree": 3, "disagree": 0, "too_close_to_tell": 3}, "mean_difference": 0.0325, "mean_absolute_difference_as_percent_of_the_mean_size": 4.2, "mean_absolute_difference_in_changes_between_members_as_percent_of_their_mean_size": 11.0}}}]}